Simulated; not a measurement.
{"material": "amorphous Ti₀.₉Ga₀.₁O₁.₉₅ on 4H-SiC", "family": "amorphous insulators on GaN and silicon carbide", "design": {"channel": "4H-SiC", "host": "Ti", "guest": "Ga", "share": 0.1, "nitrogen": 0}, "what": "band alignment of amorphous Ti₀.₉Ga₀.₁O₁.₉₅ on 4H-SiC(0001)", "method": "The line-up is the mean of 9 stacks in r²SCAN, and the insulator's edges are the median of 6 vibrating cells in dielectric-dependent PBE0. All were quenched with the learned potential PET-MAD. The channel's edges are HSE06's, with spin–orbit coupling. The code is our DFT code, but for the channel's lattice and spin–orbit shift and the permittivity, which are VASP's. The interfaces are abrupt, with no interlayer. A stack has a gap if r²SCAN gives it over 0.3 eV at its one k-point. The others are averaged in, and the barriers are unsound if they are the majority. VASP is version 6.6.1, in our patched build r9 for the channel, and our patched build r10 for the permittivity. Stacks and cells of the glass are tested by their structures, with limits of our own, and those that fail are left out of the means. A stack fails if no chain of bonds leads through its insulator, if it holds a molecule of N₂, or if it partly crystallised. A cell of the glass fails for either of the last two reasons, and also counts as partly crystallised if neighbouring cations' bond-order vectors q₆ overlap by over 0.5 on average. One with a bond between two anions is also run in r²SCAN on 2×2×2 k-points, and fails unless it has a gap of at least 0.5 eV there. Any that fail several tests are counted under only one. The method's own check against measurements was made without these tests. In 1 of the 6 cells of the glass that count, the relaxation stopped with a force of over 0.1 eV/Å left. The largest is 0.11 eV/Å. In 3 of the 6 cells of the glass that count, the conduction edge passes over a different number of empty levels in the snapshot than at rest, so its shift with the vibrations is partly a change of level. PET-MAD gives forces in two ways, as the gradient of its energy and by a quicker direct prediction, which needn't agree with it. The glass alone was quenched with the gradient. The stacks, and the glasses in the method's own check against measurements, were quenched with the direct forces. On average, the middles of the stacks' films are 88% as dense as the glass. The optical permittivity is from r²SCAN in VASP.", "check_against_measurements": {"summary": "Barriers for holes were compared with 18 photoemission values from three groups, mostly of simple oxides on GaN. A change of insulator within one group's values was 0.63 eV off, against 1.03 eV for predicting no change, but among the metal oxides alone it was hardly better than predicting no change. Barriers for electrons failed the same check (1.6 eV off, no better than no change), and oxynitrides, the interface's own dipole and the other properties are unchecked.", "properties": {"barrier for holes": {"bar": "missed, with an error in a change of 0.63 eV, where 0.5 was allowed and predicting no change gives 1.03", "least_change_taken_as_resolved": "0.65 eV"}}, "failed": {"barrier for electrons": "an error in a change of 1.63 eV, against a bar of 0.50 and 1.60 for predicting no change"}}, "known_limit": "Against 12 measured cases on GaN and SiC, ten of this method's conduction edges were within about 0.8 eV, as often high as low. MgO's was about 3 eV too low, and that of an oxide of Al and Ti 1.5 eV too high. So a change in the barrier for electrons between insulators was no better than predicting none.", "caveats": ["By our own rule, a cell is partly crystallised if its cations' strongest Bragg peak is over half a perfect crystal's. Glassy ones have 0.15 to 0.4 of it, and some lie between.", "The hybrid's gaps of these glasses can miss those of real films by about 2 eV either way. Silica's is 9.9 eV against a measured 8.9 (Afanas'ev and Stesmans, 2000), and MgO's barriers on GaN are 2.3 eV for holes and 0.1 for electrons, against a measured 1.2 and 2.8 (Supardan and colleagues, 2019)."], "percent_of_stacks_with_a_gap": 100.0, "channel_gap_ev": 3.137, "values": {"electron_barrier_ev": -0.402, "hole_barrier_ev": 2.03, "insulator_gap_ev": 4.764, "density_g_cm3": 3.35, "optical_permittivity": 4.35}, "standard_errors_of_sampling": {"electron_barrier_ev": 0.099, "hole_barrier_ev": 0.097, "insulator_gap_ev": 0.134, "density_g_cm3": 0.054, "optical_permittivity": 0.077}, "tests_of_the_structures": {"stacks": {"calculated": 10, "passed": 9, "partly_crystallised": 1}, "cells_of_the_glass": {"calculated": 6, "passed": 6}}, "definitions": "The barrier for holes is the channel's valence edge less the insulator's, and that for electrons is the insulator's conduction edge less the channel's. By our own rule, the glass's valence edge passes over one filled level for every 20 anions, which in oxides usually puts it 0.2 to 0.7 eV under the highest, and with nitrogen can put it further. Its conduction edge passes over up to as many empty levels that are spread over fewer than ten atoms.", "run_times": ["r²SCAN and HSE06 on the channel's crystal in our DFT code (8 atoms): 8 s on 16 vCPUs (Intel Xeon).", "melt and quench of the insulator on the channel with PET-MAD, 10 runs (283 atoms): 1,093 to 3,606 s each on 16 vCPUs (AMD EPYC).", "r²SCAN relaxation of the stack in our DFT code, 10 runs (379 atoms): 223 to 860 s each on 16 vCPUs (Intel Xeon).", "melt, quench and vibrations of the glass with PET-MAD, on its energy's gradient, 6 runs (106 atoms): 3,658 to 5,012 s each on 4 vCPUs (AMD EPYC).", "r²SCAN relaxation of the glass in our DFT code, 6 runs (106 atoms): 174 to 737 s each on 16 vCPUs (AMD EPYC, Intel Xeon).", "levels of the glass in our DFT code, once with HSE06 and twice with dielectric-dependent PBE0, 6 runs (106 atoms): 296 to 1,195 s each on 16 vCPUs (AMD EPYC, Intel Xeon)."]}